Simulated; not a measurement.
{"formula": "Sc4PTe2Se", "space_group": "P2/m", "property": "electric field gradients and quadrupole couplings", "method": {"name": "r²SCAN", "program": "dft", "known_error": "In our tests on 74 crystals, 83 quadrupole couplings of various elements lay typically 10% from the measured ones, and within 25% four times in five, though small ones can be far off."}, "notes": ["The gradients are for atoms at rest. Vzz is the tensor's principal value of largest size. A coupling is the size of eQVzz/h, for the isotope's tabulated quadrupole moment Q (Stone, IAEA, INDC(NDS)-0833, 2021). A site's number counts its element's sites in the structure's order.", "Spin–orbit coupling is left out, which can move the gradients at and beside Te. In our tests it moved some heavy elements' by next to nothing, and Bi's in Bi₂Se₃ by over half."], "caution": "Some of these results are doubtful; see the notes after them.", "structure": {"cell": {"a": 6.855, "b": 3.936, "c": 7.021, "beta": 108.84}, "sites": [["Sc", "2m", 0.2464, 0, 0.7897], ["Sc", "2n", 0.2211, 0.5, 0.206], ["P", "1a", 0, 0, 0], ["Te", "1f", 0, 0.5, 0.5], ["Te", "1g", 0.5, 0, 0.5], ["Se", "1e", 0.5, 0.5, 0]], "relaxed_in": "r²SCAN", "starting_structure": "a calculated one from the Alexandria database"}, "values": {"sites": {"Sc1": {"Vzz_1e21_V_per_m2": -1.52, "asymmetry": 0.23, "Vzz_axis": "towards a neighbouring P", "isotope": "45Sc", "quadrupole_coupling_size_MHz": 8.08, "highest_NQR_line_MHz": 1.72}, "Sc2": {"Vzz_1e21_V_per_m2": 1.24, "asymmetry": 0.12, "Vzz_axis": "along its bonds to Se and Te", "isotope": "45Sc", "quadrupole_coupling_size_MHz": 6.58, "highest_NQR_line_MHz": 1.41}, "P": {"Vzz_1e21_V_per_m2": -0.3, "asymmetry": 0.29}, "Te1": {"Vzz_1e21_V_per_m2": 5.82, "asymmetry": 0.51}, "Te2": {"Vzz_1e21_V_per_m2": 5.73, "asymmetry": 0.56}, "Se": {"Vzz_1e21_V_per_m2": -2.21, "asymmetry": 0.1}}}, "ground_state": {"method": "r²SCAN", "program": "dft", "energy_above_hull_meV_per_atom": 26, "magnetic_order": "none"}, "notes_on_the_results": {"notes": ["At P, Te1, Te2 and Se, a coarser mesh of k-points may change the gradient by up to a quarter, or by 0.04 × 10²¹ V/m² where it is small."]}, "run_times": {"this_property": ["r²SCAN single point with electric field gradients, 2 runs (8 atoms): 18 s (1,008 k-points) and 27 s (2,200 k-points) on 16 vCPUs (AMD EPYC)."]}}